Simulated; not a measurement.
{"formula": "C12H11NO7", "space_group": "P-1", "property": "orbital make-up of the electronic states", "method": {"name": "r²SCAN+rVV10, with Löwdin's projections of the states", "program": "our DFT code", "known_error": "In our tests on 61 crystals, our DFT code and VASP agreed within 0.05 eV on a centre and 1 point on a share nine times in ten, but another choice of orbitals often changes a share by 10 to 60% of itself, and typically moves a centre by 0.1 eV, or by 0.3 for an early metal's d and 0.7 for a metal's p."}, "notes": ["Our DFT code projects the states on free atoms' orbitals, made orthogonal by Löwdin's method, and our own script averages over energy, so counts and shares are approximate.", "A shell's centre is the mean energy of the middle 80% of its filled states, over all its element's atoms, and its marks are the means around their 10% and 90% points. Its count includes its share of the bonds, so a formally empty shell has one too.", "What a shell has below the lowest energy that is counted, as in the 2s bands of N, O and F, is left out, so its count can be short.", "Energies are from the valence-band top, and states are counted down to −12 eV. A shell may have gaps between its marks, so its centre is a mean and needn't be a level. Weight in a distant band can pull a mark far out, and the centre too.", "The shares of the highest filled and the lowest empty state are means over any states that are degenerate with them. Those within 0.3 eV can differ, since a flatter band nearby can outweigh that state.", "The rest of the states lies in shells that aren't named, such as most elements' outer s, or in no orbital, as between the atoms.", "The remaining notes are on the crystal's structure and ground state.", "In a crystal of molecules, the gap in r²SCAN+rVV10 was typically 35 to 45% narrower than by G₀W₀ in our tests."], "values": {"filled_shells": {"C 2p": {"electrons_per_atom": 2.6, "centre_eV": -4.52, "lower_mark_eV": -8.9, "upper_mark_eV": -0.8}, "H 1s": {"electrons_per_atom": 0.7, "centre_eV": -4.9, "lower_mark_eV": -9.6, "upper_mark_eV": -1.9}, "O 2p": {"electrons_per_atom": 4.4, "centre_eV": -3.23, "lower_mark_eV": -7.5, "upper_mark_eV": -0.6}, "N 2p": {"electrons_per_atom": 1.9, "centre_eV": -7.4, "lower_mark_eV": -8.0, "upper_mark_eV": -6.0}}, "shares_within_0.3_eV_of_the_valence_band_top_percent": {"O 2p": 52, "C 2p": 44, "H 1s": 1, "the rest": 2}, "shares_within_0.3_eV_of_the_conduction_band_bottom_percent": {"O 2p": 42, "C 2p": 30, "N 2p": 25, "the rest": 3}, "shares_of_the_highest_filled_state_percent": {"C 2p": 85, "O 2p": 14, "H 1s": 1, "the rest": 1}, "shares_of_the_lowest_empty_state_percent": {"O 2p": 42, "C 2p": 31, "N 2p": 24, "the rest": 3}}, "structure": {"cell": {"a": 7.648, "b": 7.768, "c": 11.552, "alpha": 80.84, "beta": 76.67, "gamma": 62.11}, "sites": [["C", "2i", 0.0181, 0.19, 0.1373], ["C", "2i", 0.0513, 0.6909, 0.0613], ["C", "2i", 0.0691, 0.1699, 0.0142], ["C", "2i", 0.0795, 0.9473, 0.324], ["C", "2i", 0.143, 0.9933, 0.6395], ["C", "2i", 0.1555, 0.6487, 0.8154], ["C", "2i", 0.1538, 0.0397, 0.214], ["C", "2i", 0.222, 0.5321, 0.0119], ["C", "2i", 0.2222, 0.7432, 0.3635], ["C", "2i", 0.277, 0.509, 0.8901], ["C", "2i", 0.2495, 0.4689, 0.4906], ["C", "2i", 0.4034, 0.0474, 0.6769], ["H", "2i", 0.0123, 0.703, 0.1566], ["H", "2i", 0.1946, 0.6313, 0.7203], ["H", "2i", 0.1462, 0.4269, 0.5551], ["H", "2i", 0.2046, 0.046, 0.9774], ["H", "2i", 0.3059, 0.9499, 0.1691], ["H", "2i", 0.3551, 0.4822, 0.5333], ["H", "2i", 0.3314, 0.3651, 0.4213], ["H", "2i", 0.4116, 0.3847, 0.8539], ["H", "2i", 0.4125, 0.143, 0.7316], ["H", "2i", 0.4519, 0.08, 0.5834], ["H", "2i", 0.4931, 0.895, 0.7027], ["O", "2i", 0.1242, 0.6573, 0.4387], ["O", "2i", 0.1419, 0.0901, 0.3301], ["O", "2i", 0.193, 0.0907, 0.6997], ["O", "2i", 0.2573, 0.874, 0.5682], ["O", "2i", 0.3008, 0.4098, 0.1984], ["O", "2i", 0.4021, 0.6736, 0.3307], ["O", "2i", 0.4848, 0.2326, 0.0486], ["N", "2i", 0.3444, 0.3816, 0.0918]], "relaxed_in": "r²SCAN+rVV10", "starting_structure": "a measured one from the Crystallography Open Database"}, "ground_state": {"method": "r²SCAN+rVV10", "program": "our DFT code", "energy_above_hull_meV_per_atom": 378, "magnetic_order": "none"}, "run_times": {"this_property": ["Our DFT code, r²SCAN+rVV10 single point with density of states (62 atoms, 48 k-points, 360-point k-mesh for the density of states): 1.8 min on 16 vCPUs (AMD EPYC)."]}}